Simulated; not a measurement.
{"formula": "SrFe2OSe2", "space_group": "Pmmn", "property": "Bader charges", "method": {"name": "r²SCAN, with Bader's analysis of the density", "program": "our DFT code", "known_error": "In our tests on over 100 crystals, our DFT code's and VASP's mean charges of an element differed by 0.01 e in the median, and by about 0.3 e at most, in perchlorates, where our DFT code's match a calculation with all the electrons."}, "notes": ["A Bader charge is not an oxidation state: in a salt it's usually smaller, and in an alloy it also counts how the atoms share the space.", "Our own script averages the atoms' charges, and gives any maximum of the density on a bond between two like atoms of a non-metal or metalloid to those atoms.", "The remaining notes are on the crystal's structure and ground state.", "r²SCAN can choose the wrong magnetic order, or give one to a crystal that really has none.", "r²SCAN puts the magnetic metals Cr, Fe and Co too low in energy beside many of their compounds, so this crystal's energy above the hull may be too high."], "caution": "The crystal's structure or ground state is in some doubt; see the notes after the results.", "structure": {"origin_choice": 2, "cell": {"a": 3.979, "b": 9.507, "c": 6.578}, "sites": [["Sr", "2a", 0.25, 0.25, 0.0215], ["Fe", "4e", 0.25, 0.5758, 0.6115], ["O", "2b", 0.25, 0.75, 0.7452], ["Se", "4e", 0.25, 0.5511, 0.2453]], "relaxed_in": "r²SCAN", "starting_structure": "a calculated one from the Materials Project"}, "values": {"mean_charges_e": {"Sr": 1.57, "Fe": 1.0, "O": -1.32, "Se": -1.12}, "mean_basin_volumes_Å3": {"Sr": 18.2, "Fe": 13.5, "O": 15.6, "Se": 31.7}}, "ground_state": {"method": "r²SCAN", "program": "our DFT code", "energy_above_hull_meV_per_atom": 29, "magnetic_order": "antiferromagnetic"}, "notes_on_the_results": {"notes": ["The remaining notes are on the crystal's structure and ground state.", "In its magnetic order, a distortion strains the crystal by up to 1.5% and shifts atoms by up to 0.08 Å, which is averaged out in the structure that is given.", "Without a U, the gap in r²SCAN of a compound with moments on an open d shell can be several times too narrow."]}, "run_times": {"this_property": ["Our DFT code, r²SCAN single point with Bader charges (24 atoms, 96 k-points, spin-polarised): 59 s on 16 vCPUs (AMD EPYC)."]}}